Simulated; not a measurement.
{"formula": "AgIn3", "space_group": "P4/mmm", "property": "Bader charges", "method": {"name": "r²SCAN, with Bader's analysis of the density", "program": "our DFT code", "known_error": "In our tests on over 100 crystals, our DFT code's and VASP's mean charges of an element differed by 0.01 e in the median, and by about 0.3 e at most, in perchlorates, where our DFT code's match a calculation with all the electrons."}, "notes": ["Sites are numbered by element in the order of the structure's list, and are given only where an element's atoms differ by 0.05 e or more.", "A Bader charge is not an oxidation state: in a salt it's usually smaller, and in an alloy it also counts how the atoms share the space.", "Our own script averages the atoms' charges, and gives any maximum of the density on a bond between two like atoms of a non-metal or metalloid to those atoms.", "Electrons between the atoms, as in an electride, count as an atom's unless the density has a maximum there."], "values": {"mean_charges_e": {"Ag": -0.29, "In": 0.1}, "charges_of_unlike_sites_e": {"In1": 0.05, "In2": 0.12}, "mean_basin_volumes_Å3": {"Ag": 20.6, "In": 24.1}}, "structure": {"cell": {"a": 3.248, "c": 8.806}, "sites": [["Ag", "1a", 0, 0, 0], ["In", "1b", 0, 0, 0.5], ["In", "2h", 0.5, 0.5, 0.2204]], "relaxed_in": "r²SCAN", "starting_structure": "a calculated one from the Alexandria database"}, "ground_state": {"method": "r²SCAN", "program": "our DFT code", "energy_above_hull_meV_per_atom": 53, "magnetic_order": "none"}, "notes_on_the_results": {"notes": ["The remaining notes are on the crystal's structure and ground state.", "Another structure of this formula, one built by analogy with a form of Ag₃In₈Ga, in space group Pm-3m, lies 46 meV per atom below the crystal."]}, "run_times": {"this_property": ["Our DFT code, r²SCAN single point with Bader charges (4 atoms, 2,250 k-points): 24 s on 4 vCPUs (Intel Xeon)."]}}